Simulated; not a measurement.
{"formula": "CuAg2Zn4", "space_group": "C2/m", "property": "electric field gradients and quadrupole couplings", "method": {"name": "r²SCAN", "program": "dft", "known_error": "In our tests on 74 crystals, 83 quadrupole couplings of various elements lay typically 10% from the measured ones, and within 25% four times in five, though small ones can be far off."}, "notes": ["The gradients are for atoms at rest. Vzz is the tensor's principal value of largest size. A coupling is the size of eQVzz/h, for the isotope's tabulated quadrupole moment Q (Stone, IAEA, INDC(NDS)-0833, 2021). A site's number counts its element's sites in the structure's order."], "caution": "Some of these results are doubtful; see the notes after them.", "values": {"sites": {"Cu": {"Vzz_1e21_V_per_m2": -1.84, "asymmetry": 0.49, "Vzz_axis": "at 33° to its shortest bond (to Zn)", "isotope": "63Cu", "quadrupole_coupling_size_MHz": 9.77, "highest_NQR_line_MHz": 5.08}, "Ag": {"Vzz_1e21_V_per_m2": 4.25, "asymmetry": 0.91}, "Zn1": {"Vzz_1e21_V_per_m2": -2.88, "asymmetry": 0.29, "isotope": "67Zn", "quadrupole_coupling_size_MHz": 8.5, "highest_NQR_line_MHz": 2.51}, "Zn2": {"Vzz_1e21_V_per_m2": 2.59, "asymmetry": 0.88, "isotope": "67Zn", "quadrupole_coupling_size_MHz": 7.64, "highest_NQR_line_MHz": 2.06}}}, "structure": {"cell": {"a": 13.392, "b": 2.752, "c": 6.37, "beta": 116.17}, "sites": [["Cu", "2a", 0, 0, 0], ["Ag", "4i", 0.2232, 0, 0.1894], ["Zn", "4i", 0.0872, 0, 0.7185], ["Zn", "4i", 0.4002, 0, 0.6308]], "relaxed_in": "r²SCAN", "starting_structure": "a calculated one from the Alexandria database"}, "ground_state": {"method": "r²SCAN", "program": "dft", "energy_above_hull_meV_per_atom": 98, "magnetic_order": "none"}, "notes_on_the_results": {"notes": ["By Löwdin's projections, Cu's d orbitals hold 9.83 electrons, and dxy + dx²−y² − (dxz + dyz)/2 − dz² is +0.02, with z along the axis of Vzz. These counts move charge from anions to cations, so they compare only between sites with like neighbours, and to about 0.03 electron. A positive imbalance makes Vzz more positive, but uneven p orbitals, which aren't counted, often outweigh it.", "At Ag, Zn1 and Zn2, a coarser mesh of k-points may change the gradient by up to a quarter, or by 0.04 × 10²¹ V/m² where it is small.", "Where the asymmetry is near 1, Vzz's sign and axis say little."]}, "run_times": {"this_property": ["r²SCAN single point with electric field gradients, 2 runs (7 atoms): 21 s (1,800 k-points) and 47 s (3,600 k-points) on 16 vCPUs (Intel Xeon).", "r²SCAN single point (7 atoms, 864 k-points): 20 s on 16 vCPUs (Intel Xeon).", "Together these used 23 vCPU-minutes."]}}